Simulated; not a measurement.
{"formula": "C2H3KN8O2", "space_group": "P-1", "property": "phonon spectrum", "method": {"name": "harmonic phonons by finite displacements in r²SCAN+rVV10", "program": "The DFT code for the forces and phonopy 4.13 for the interpolation, with our own scripts for the force constants and sums", "known_error": "In our tests of r²SCAN on insulators without moments, the highest optical frequency at Γ, without any longitudinal shift, was typically 1.3% from the measured one (91 crystals) and the entropy at 298 K 1.2% (62), with nine in ten within about 6 and 4%, but one soft polar mode was 30% too low."}, "notes": ["The force constants are from frozen waves at 8 distinct wavevectors, on a superlattice that is at least 9 Å across.", "The LO–TO splitting is from Born charges and ε∞ found by perturbation theory with r²SCAN.", "The optical frequencies at Γ are without the shift of the longitudinal modes.", "The sums over the modes are given whether or not the crystal survives to each temperature, and leave out anharmonicity and thermal expansion.", "An instability between the calculated wavevectors could be missed, as could a weak one to a uniform strain.", "The Debye temperature is that of a Debye spectrum with the same mean frequency, and can lie far from the usual one, which rests on the sound waves.", "The dispersion's lines are in the reciprocal axes of the conventional cell, and run from Γ up to the wave that doubles the primitive cell. A point with * is interpolated, which is least sure for the lowest branches, and can make a real mode imaginary. At ζ = 0 the longitudinal modes have their shift for that direction. On a superlattice under 10 Å across, a low mode with * can be off by half or more, as one was in our test of HfVGe. Only the lowest and the highest modes are listed, and … stands for the rest.", "Wavevectors q are in the reciprocal axes of the conventional cell.", "The remaining notes are on the crystal's structure and ground state.", "The gap in r²SCAN+rVV10 is typically 20 to 30% too narrow, by our tests."], "caution": "Some of these results are doubtful; see the notes after them.", "values": {"has_imaginary_modes": null, "highest_frequency_cm-1": 3601, "optical_frequencies_at_gamma_cm-1": [63, 66, 77, 79, 83, 96, 115, 124, 132, 133, 136, 143, 148, 151, 153, 160, 164, 166, 172, 183, 194, 196, 197, 226, 247, 308, 318, 341, 342, 385, 402, 418, 419, 480, 492, 618, 633, 682, 686, 716, 719, 723, 733, 739, 741, 763, 767, 772, 777, 780, 782, 842, 859, 925, 942, 979, 980, 1037, 1048, 1051, 1081, 1098, 1099, 1125, 1130, 1148, 1149, 1162, 1167, 1237, 1240, 1324, 1349, 1361, 1372, 1377, 1412, 1472, 1474, 1503, 1510, 1521, 1536, 1638, 1653, 1661, 1669, 2884, 2910, 3385, 3406, 3596, 3599], "highest_longitudinal_frequency_at_gamma_cm-1": 3601, "frequencies_at_zone_boundary_cm-1": {"q = (0, 0, 1/2)": [25, 26, 46, 54, 71, 74, 98, 99, 105, 115, 117, 130, 135, 137, 142, 143, 146, 152, 159, 161, 165, 174, 182, 194, 196, 199, 233, 244, 310, 319, 341, 343, 385, 402, 418, 422, 480, 491, 618, 633, 683, 687, 716, 719, 723, 733, 739, 741, 763, 767, 772, 778, 780, 782, 842, 859, 925, 942, 979, 980, 1037, 1048, 1051, 1081, 1098, 1099, 1125, 1130, 1148, 1149, 1162, 1168, 1237, 1240, 1345, 1352, 1372, 1372, 1415, 1428, 1473, 1482, 1501, 1511, 1521, 1537, 1638, 1656, 1667, 1670, 2884, 2910, 3388, 3406, 3599, 3599], "q = (0, 1/2, 0)": [46, 56, 57, 62, 83, 87, 91, 95, 104, 106, 113, 117, 123, 129, 143, 148, 151, 160, 163, 165, 171, 180, 186, 192, 197, 200, 232, 239, 308, 321, 341, 341, 393, 395, 415, 421, 486, 489, 623, 651, 681, 686, 716, 719, 721, 736, 739, 744, 764, 766, 775, 776, 781, 782, 842, 860, 929, 941, 979, 980, 1040, 1047, 1064, 1067, 1096, 1100, 1126, 1129, 1147, 1148, 1165, 1165, 1237, 1240, 1340, 1346, 1363, 1372, 1372, 1408, 1467, 1476, 1504, 1513, 1524, 1532, 1638, 1654, 1663, 1671, 2889, 2942, 3385, 3407, 3597, 3598], "q = (0, 1/2, 1/2)": [52, 58, 69, 78, 79, 84, 102, 106, 110, 112, 118, 119, 126, 129, 132, 139, 143, 151, 162, 163, 175, 178, 183, 190, 196, 202, 235, 238, 309, 323, 340, 340, 393, 395, 416, 422, 485, 488, 624, 645, 682, 685, 716, 719, 721, 735, 739, 744, 764, 766, 775, 777, 780, 783, 843, 859, 929, 940, 979, 980, 1041, 1047, 1063, 1067, 1097, 1100, 1127, 1129, 1147, 1148, 1163, 1166, 1237, 1240, 1330, 1362, 1366, 1367, 1376, 1413, 1470, 1475, 1503, 1513, 1523, 1532, 1638, 1657, 1658, 1671, 2890, 2937, 3384, 3408, 3598, 3598], "q = (1/2, 1/2, 0)": [54, 70, 74, 78, 81, 82, 97, 103, 104, 115, 117, 119, 126, 131, 140, 142, 149, 152, 154, 159, 163, 166, 176, 179, 192, 194, 225, 235, 309, 320, 341, 341, 393, 394, 415, 420, 486, 488, 617, 635, 682, 685, 715, 715, 729, 735, 741, 741, 769, 774, 776, 776, 782, 793, 842, 856, 918, 928, 979, 980, 1038, 1048, 1062, 1069, 1096, 1100, 1123, 1131, 1145, 1150, 1163, 1164, 1236, 1240, 1330, 1332, 1368, 1371, 1382, 1397, 1470, 1473, 1508, 1515, 1521, 1536, 1639, 1654, 1666, 1669, 2887, 2921, 3382, 3408, 3595, 3597], "q = (1/2, 1/2, 1/2)": [56, 58, 66, 74, 87, 88, 98, 101, 107, 111, 120, 123, 126, 131, 141, 147, 151, 152, 156, 157, 164, 167, 168, 181, 191, 193, 228, 236, 308, 319, 339, 340, 393, 394, 416, 420, 486, 487, 617, 634, 681, 685, 715, 715, 729, 735, 741, 741, 769, 773, 776, 776, 783, 793, 841, 856, 918, 928, 979, 980, 1039, 1048, 1061, 1068, 1096, 1100, 1123, 1131, 1145, 1150, 1163, 1164, 1236, 1240, 1331, 1334, 1368, 1371, 1383, 1397, 1472, 1474, 1503, 1516, 1521, 1538, 1639, 1654, 1665, 1669, 2887, 2920, 3382, 3408, 3596, 3597], "q = (1/2, 0, 1/2)": [60, 65, 73, 80, 84, 84, 94, 105, 110, 115, 117, 125, 127, 139, 139, 142, 146, 149, 152, 159, 164, 165, 172, 179, 192, 195, 228, 235, 308, 318, 339, 341, 391, 395, 418, 418, 481, 491, 615, 630, 682, 684, 714, 714, 732, 735, 739, 741, 760, 772, 775, 779, 782, 796, 842, 858, 918, 927, 980, 981, 1036, 1051, 1052, 1081, 1097, 1099, 1126, 1130, 1149, 1149, 1158, 1168, 1236, 1240, 1329, 1335, 1367, 1372, 1392, 1398, 1469, 1477, 1503, 1512, 1530, 1535, 1639, 1653, 1669, 1670, 2888, 2928, 3382, 3409, 3596, 3596], "q = (1/2, 0, 0)": [62, 69, 75, 77, 84, 85, 95, 96, 105, 119, 122, 127, 132, 138, 138, 141, 145, 147, 151, 153, 165, 169, 174, 176, 190, 197, 219, 239, 309, 319, 341, 341, 391, 395, 418, 418, 482, 491, 615, 631, 683, 684, 714, 714, 732, 735, 739, 741, 760, 772, 776, 779, 782, 796, 842, 858, 918, 927, 980, 981, 1036, 1050, 1052, 1082, 1096, 1099, 1126, 1130, 1149, 1149, 1158, 1168, 1236, 1241, 1322, 1339, 1367, 1371, 1392, 1394, 1470, 1474, 1510, 1512, 1530, 1530, 1639, 1653, 1668, 1672, 2888, 2930, 3382, 3409, 3596, 3597]}, "dispersion_cm-1": {"(ζ, 0, 0)": {"ζ = 0": [0, 0, 0, 63, 66, 77, 79, 86, 96, 117, 124, 132, 133, 136, 143, 149, 151, "…", 2961, 3388, 3406, 3598, 3599], "ζ = 1/4*": [34, 43, 64, 67, 81, 84, 93, 101, 109, 116, 119, 125, 131, 135, 139, "…", 2948, 3385, 3407, 3597, 3598], "ζ = 1/2": [61, 69, 75, 77, 84, 85, 95, 96, 105, 119, 122, 127, 132, 137, 138, "…", 2930, 3382, 3409, 3596, 3597]}, "(0, ζ, 0)": {"ζ = 0": [0, 0, 0, 64, 66, 77, 79, 86, 96, 115, 124, 133, 134, 139, 143, 151, 153, "…", 2941, 3387, 3406, 3597, 3599], "ζ = 1/4*": [25, 32, 57, 67, 73, 74, 79, 91, 104, 111, 114, 124, 127, 139, 148, "…", 2942, 3386, 3406, 3597, 3598], "ζ = 1/2": [46, 56, 57, 62, 83, 87, 91, 95, 104, 106, 113, 117, 123, 129, 143, "…", 2942, 3385, 3407, 3597, 3598]}, "(0, 0, ζ)": {"ζ = 0": [0, 0, 0, 63, 66, 77, 79, 83, 96, 115, 124, 133, 133, 139, 143, 150, 151, "…", 2910, 3388, 3406, 3599, 3599], "ζ = 1/4*": [12, 23, 43, 50, 69, 76, 84, 93, 101, 115, 121, 132, 134, 137, 143, "…", 2910, 3388, 3406, 3599, 3599], "ζ = 1/2": [25, 27, 46, 54, 71, 74, 98, 99, 105, 115, 117, 130, 135, 137, 142, "…", 2910, 3388, 3406, 3599, 3599]}}, "density_of_states": {"bin_width_cm-1": 200, "percent_of_modes": [27, 8, 4, 17, 6, 12, 8, 7, 4, 0, 0, 0, 0, 0, 2, 0, 1, 3, 0]}, "mean_frequency_cm-1": 878, "mean_frequency_by_element_cm-1": {"K": 128, "C": 979, "O": 468, "N": 740, "H": 1702}, "debye_temperature_of_the_mean_frequency_K": 1684, "widest_gap_cm-1": 1196, "branch_groups": [{"branches": 28, "range_cm-1": [0, 247], "kinetic_energy_percent": {"N": 51, "K": 21, "O": 20}}, {"branches": 1, "range_cm-1": [306, 310], "kinetic_energy_percent": {"N": 61, "O": 22, "C": 12}}, {"branches": 1, "range_cm-1": [317, 323], "kinetic_energy_percent": {"N": 63, "O": 21, "C": 12}}, {"branches": 2, "range_cm-1": [338, 344], "kinetic_energy_percent": {"N": 50, "O": 40}}, {"branches": 2, "range_cm-1": [385, 403], "kinetic_energy_percent": {"N": 78, "C": 19}}, {"branches": 2, "range_cm-1": [415, 423], "kinetic_energy_percent": {"N": 64, "H": 24}}, {"branches": 2, "range_cm-1": [479, 500], "kinetic_energy_percent": {"N": 43, "O": 35, "C": 15}}, {"branches": 2, "range_cm-1": [615, 667], "kinetic_energy_percent": {"H": 85, "N": 13}}, {"branches": 2, "range_cm-1": [681, 687], "kinetic_energy_percent": {"O": 39, "N": 33, "C": 19}}, {"branches": 6, "range_cm-1": [714, 744], "kinetic_energy_percent": {"N": 46, "C": 31, "H": 22}}, {"branches": 6, "range_cm-1": [760, 796], "kinetic_energy_percent": {"N": 52, "H": 16, "O": 16, "C": 16}}, {"branches": 1, "range_cm-1": [841, 843], "kinetic_energy_percent": {"N": 65, "O": 21}}, {"branches": 1, "range_cm-1": [856, 862], "kinetic_energy_percent": {"N": 70, "O": 17}}, {"branches": 2, "range_cm-1": [918, 950], "kinetic_energy_percent": {"H": 92}}, {"branches": 2, "range_cm-1": [979, 981], "kinetic_energy_percent": {"N": 66, "O": 26}}, {"branches": 1, "range_cm-1": [1036, 1041], "kinetic_energy_percent": {"N": 78, "H": 15}}, {"branches": 3, "range_cm-1": [1047, 1082], "kinetic_energy_percent": {"N": 74, "H": 20}}, {"branches": 2, "range_cm-1": [1096, 1100], "kinetic_energy_percent": {"N": 86}}, {"branches": 2, "range_cm-1": [1123, 1131], "kinetic_energy_percent": {"N": 85}}, {"branches": 2, "range_cm-1": [1144, 1151], "kinetic_energy_percent": {"N": 94}}, {"branches": 2, "range_cm-1": [1158, 1170], "kinetic_energy_percent": {"N": 77, "O": 16}}, {"branches": 2, "range_cm-1": [1236, 1241], "kinetic_energy_percent": {"N": 98}}, {"branches": 6, "range_cm-1": [1321, 1430], "kinetic_energy_percent": {"N": 58, "C": 18, "H": 13, "O": 11}}, {"branches": 2, "range_cm-1": [1467, 1482], "kinetic_energy_percent": {"C": 56, "N": 26, "H": 15}}, {"branches": 4, "range_cm-1": [1501, 1539], "kinetic_energy_percent": {"C": 42, "H": 36, "N": 19}}, {"branches": 4, "range_cm-1": [1635, 1688], "kinetic_energy_percent": {"C": 37, "H": 32, "N": 31}}, {"branches": 1, "range_cm-1": [2884, 2890], "kinetic_energy_percent": {"H": 91}}, {"branches": 1, "range_cm-1": [2910, 2969], "kinetic_energy_percent": {"H": 91}}, {"branches": 1, "range_cm-1": [3382, 3391], "kinetic_energy_percent": {"H": 95}}, {"branches": 1, "range_cm-1": [3406, 3409], "kinetic_energy_percent": {"H": 95}}, {"branches": 2, "range_cm-1": [3595, 3601], "kinetic_energy_percent": {"H": 92}}], "zero_point_energy_meV_per_atom": 163.3, "vibrational_free_energy_meV_per_atom": {"50 K": 163, "100 K": 162, "200 K": 154, "298 K": 143, "600 K": 84, "1000 K": -35}, "vibrational_entropy_J_per_K_mol_atoms": {"50 K": 1.4, "100 K": 4.3, "200 K": 9.3, "298 K": 13.3, "600 K": 23.5, "1000 K": 33.5}, "isochoric_heat_capacity_J_per_K_mol_atoms": {"50 K": 2.7, "100 K": 5.7, "200 K": 8.9, "298 K": 11.6, "600 K": 17.6, "1000 K": 21.0}, "isochoric_specific_heat_at_298_K_J_per_g_K": 0.883, "mean_on_site_force_constant_N_per_m": {"K": 42, "C": 882, "O": 369, "N": 691, "H": 248}, "rms_displacement_along_one_axis_at_298_K_Å": null, "rms_displacement_along_one_axis_at_0_K_Å": null, "rms_displacement_by_axis_at_298_K_Å": null}, "structure": {"cell": {"a": 4.584, "b": 6.789, "c": 11.375, "alpha": 83.32, "beta": 86.68, "gamma": 74.77}, "sites": [["K", "2i", 0.0827, 0.2133, 0.1132], ["C", "2i", 0.411, 0.7886, 0.5309], ["C", "2i", 0.4933, 0.2531, 0.6771], ["O", "2i", 0.2426, 0.3794, 0.8863], ["O", "2i", 0.3624, 0.8191, 0.0261], ["N", "2i", 0.2197, 0.3715, 0.6593], ["N", "2i", 0.2294, 0.8797, 0.616], ["N", "2i", 0.3312, 0.3339, 0.4262], ["N", "2i", 0.3304, 0.8239, 0.4141], ["N", "2i", 0.3581, 0.3183, 0.3092], ["N", "2i", 0.364, 0.8109, 0.2178], ["N", "2i", 0.3823, 0.808, 0.7156], ["N", "2i", 0.4981, 0.2544, 0.8805], ["H", "2i", 0.0889, 0.4284, 0.7281], ["H", "2i", 0.1218, 0.9282, 0.3951], ["H", "2i", 0.1439, 0.4061, 0.5751]], "relaxed_in": "r²SCAN+rVV10", "starting_structure": "a measured one from the Crystallography Open Database"}, "ground_state": {"method": "r²SCAN+rVV10", "program": "dft", "energy_above_hull_meV_per_atom": 365, "magnetic_order": "none"}, "notes_on_the_results": {"notes": ["The zone's boundary is listed only where a wave doubles the cell. The softest mode there has 35% of its kinetic energy on N, 32% on O and 30% on K, and moves the atoms mostly along b. O moves furthest.", "A mode at Γ or on the zone's boundary is too soft, beside the calculation's noise, to be sure of its frequency or that it's real, so the displacements are unsettled and may be far off, and the sums at 50 to 200 K are less sure than the rest.", "The remaining notes are on the crystal's structure and ground state.", "Its volume ends 5% smaller than in the measured structure from which it began."]}, "run_times": {"this_property": ["r²SCAN+rVV10 single point, 433 runs: from 5 s (32 atoms, 48 k-points) to 45 s (64 atoms, 24 k-points) on 16 vCPUs, summing to 2.7 h.", "r²SCAN DFPT permittivity and Born charges with their ground state (32 atoms, 48 k-points, further k-points of its own for the field's response): 17 s on 16 vCPUs (AMD EPYC).", "phonopy, phonon spectrum and thermal properties from given force constants (32 atoms): 16 s on 4 vCPUs (AMD EPYC).", "phonopy, phonon density of states from given force constants (32 atoms): 6 s on 4 vCPUs (AMD EPYC).", "phonopy, phonon dispersion from given force constants (32 atoms): 2 s on 4 vCPUs (AMD EPYC).", "Together these used 43 vCPU-hours."]}}